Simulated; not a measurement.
{"formula": "Cs2Gd2SeS3", "space_group": "P3m1", "property": "electric field gradients and quadrupole couplings", "method": {"name": "r²SCAN+rVV10", "program": "dft", "known_error": "In our tests on 74 crystals, none a known magnet or with a U, 83 quadrupole couplings lay typically 10% from the measured ones, but small ones can be far off, and in four salts with nearly degenerate d orbitals Fe's Mössbauer splittings were mostly 1.6 to 3 times too large."}, "notes": ["The gradients are for atoms at rest. Vzz is the tensor's principal value of largest size. A coupling is the size of eQVzz/h, for the isotope's tabulated quadrupole moment Q (Stone, IAEA, INDC(NDS)-0833, 2021). A site's number counts its element's sites in the structure's order.", "Spin–orbit coupling is left out, which can move the gradients at and beside Gd. In our tests it moved some heavy elements' by next to nothing, and Bi's in Bi₂Se₃ by over half.", "The gradient at Gd1 and Gd2 is less sure than the known error says: in our tests on three metals, Gd's was 0.4 to 1.6 times the measured one.", "The gradients are those of the magnetic state, whose order, uneven filling of the orbitals or slight distortion can give a site a gradient or an asymmetry that the structure's symmetry forbids. Where it makes a site's atoms differ, the largest is given. An NQR line leaves out the hyperfine field of that order, which would split it.", "The remaining notes are on the crystal's structure and ground state.", "The gap in r²SCAN+rVV10 is typically 20 to 30% too narrow, by our tests.", "r²SCAN+rVV10 can choose the wrong magnetic order, or give one to a crystal that really has none."], "values": {"sites": {"Cs1": {"Vzz_1e21_V_per_m2": -16.8, "asymmetry": 0.0, "isotope": "133Cs", "quadrupole_coupling_size_MHz": 1.39, "highest_NQR_line_MHz": 0.298}, "Cs2": {"Vzz_1e21_V_per_m2": -16.9, "asymmetry": 0.0, "isotope": "133Cs", "quadrupole_coupling_size_MHz": 1.4, "highest_NQR_line_MHz": 0.3}, "Gd1": {"Vzz_1e21_V_per_m2": 6.32, "asymmetry": 0.01, "isotope": "155Gd", "quadrupole_coupling_size_MHz": 194, "highest_NQR_line_MHz": 97.0}, "Gd2": {"Vzz_1e21_V_per_m2": 3.83, "asymmetry": 0.01, "isotope": "155Gd", "quadrupole_coupling_size_MHz": 118, "highest_NQR_line_MHz": 58.8}, "Se": {"Vzz_1e21_V_per_m2": 0.97, "asymmetry": 0.02}, "S1": {"Vzz_1e21_V_per_m2": -0.26, "asymmetry": 0.05, "Vzz_axis": "along c", "isotope": "33S", "quadrupole_coupling_size_MHz": 0.431, "highest_NQR_line_MHz": 0.215}, "S2": {"Vzz_1e21_V_per_m2": -0.27, "asymmetry": 0.04, "Vzz_axis": "along c", "isotope": "33S", "quadrupole_coupling_size_MHz": 0.457, "highest_NQR_line_MHz": 0.228}, "S3": {"Vzz_1e21_V_per_m2": -0.154, "asymmetry": 0.08, "Vzz_axis": "along c", "isotope": "33S", "quadrupole_coupling_size_MHz": 0.259, "highest_NQR_line_MHz": 0.13}}}, "structure": {"cell": {"a": 4.14, "c": 16.174}, "sites": [["Cs", "1a", 0, 0, 0], ["Cs", "1b", "1/3", "2/3", 0.4927], ["Gd", "1c", "2/3", "1/3", 0.2462], ["Gd", "1c", "2/3", "1/3", 0.7539], ["Se", "1a", 0, 0, 0.6534], ["S", "1a", 0, 0, 0.3366], ["S", "1b", "1/3", "2/3", 0.1554], ["S", "1b", "1/3", "2/3", 0.8437]], "relaxed_in": "r²SCAN+rVV10", "starting_structure": "a calculated one from the Open Quantum Materials Database"}, "ground_state": {"method": "r²SCAN+rVV10", "program": "dft", "energy_above_hull_meV_per_atom": 3, "magnetic_order": "antiferromagnetic"}, "notes_on_the_results": {"notes": ["By Löwdin's projections, S1's p orbital along the axis of Vzz holds 1.59 electrons, and the two across it 1.60 each on average; S2's p orbital along the axis of Vzz holds 1.59 electrons, and the two across it 1.60 each on average; S3's p orbital along the axis of Vzz holds 1.58 electrons, and the two across it 1.60 each on average. These counts move charge from anions to cations, so they compare only between sites with like neighbours, and to about 0.03 electron. In our tests an imbalance of under 0.2 electron followed the gradient poorly."]}, "run_times": {"this_property": ["r²SCAN+rVV10 single point with electric field gradients (16 atoms, 144 k-points, spin-polarised): 91 s on 16 vCPUs (Intel Xeon).", "r²SCAN+rVV10 single point (16 atoms, 144 k-points, spin-polarised): 4.1 min on 16 vCPUs (Intel Xeon).", "Together these used 90 vCPU-minutes."]}}